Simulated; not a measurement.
{"formula": "Tb5O4(SeO3)2Cl3", "space_group": "C2/m", "property": "lattice thermal conductivity", "of": {"temperature_K": 600}, "method": {"name": "the phonons' Boltzmann equation with three-phonon, four-phonon and isotope scattering, and wave-like tunnelling between branches, on forces from r²SCAN", "program": "Our DFT code, phono3py 4.13 and FourPhonon 1.3, with our own scripts for the force constants", "known_error": "In our tests near 300 K, some in PBEsol, crystals that were too anharmonic for this method or had imaginary modes came out at 0.3 to 4 times the measured value."}, "notes": ["The crystal is taken as perfectly ordered, and any mixing of its elements on one kind of site, as in a solid solution, would usually lower the conductivity, and greatly if their masses differ widely.", "An element's sites are numbered in the order in which the structure lists them.", "Wavevectors q are in the reciprocal axes of the conventional cell.", "Our tests of these vibrations against measurement had no crystal with a partly filled 4f shell in the core.", "The remaining notes are on the crystal's structure and ground state.", "Tb is calculated as trivalent, with its 4f electrons held in the core, so their moment and levels are left out. Its PAW file is pslibrary's, regenerated with an added f projector that was set by agreement with VASP.", "Tb's filled 4f level can really lie above the anions' bands, and narrow the gap greatly.", "The gap in r²SCAN is usually too narrow, unless a real 4f level lies inside it."], "caution": "Some of these results are doubtful; see the notes after them.", "structure": {"cell": {"a": 12.186, "b": 5.455, "c": 9.811, "beta": 90.62}, "sites": [["Tb", "2a", 0, 0, 0], ["Tb", "4i", 0.2876, 0, 0.8961], ["Tb", "4i", 0.4012, 0, 0.235], ["Se", "4i", 0.0923, 0, 0.3159], ["Cl", "2d", 0, 0.5, 0.5], ["Cl", "4i", 0.1641, 0, 0.6497], ["O", "4i", 0.2257, 0, 0.2843], ["O", "8j", 0.0563, 0.2375, 0.2048], ["O", "8j", 0.1441, 0.2543, 0.9408]], "relaxed_in": "r²SCAN", "starting_structure": "a calculated one from the Materials Project"}, "values": {"conductivity_W_per_m_K": null}, "ground_state": {"method": "r²SCAN", "program": "our DFT code", "energy_above_hull_meV_per_atom": 1, "magnetic_order_without_4f_moments": "none"}, "notes_on_the_results": {"notes": ["The conductivity isn't settled, since at 600 K the calculated widths of its phonons are on average 17.5% of their frequencies, counting none as over 100%, and we trust this perturbation theory only up to 8%. Without four-phonon scattering, whose calculated rates are unsure once they are so high, the mean width would be 11.2%. The fitted force constants give no imaginary phonon.", "The solution itself came to 0.82 W/(m K), as a mean over directions. That and the figures below may be far off, and count as no values. In our tests, crystals that were too anharmonic mostly came out at 0.4 to 0.9 times their measured conductivities, but CuI at 4 times. The force constants were fitted to the forces in 70 randomly displaced supercells, with Born charges found by perturbation theory in our DFT code with r²SCAN.", "By direction, the solution came to 0.85 W/(m K) along a, 1.14 along b and 0.47 along c, and its principal values are 0.45, 0.87 and 1.14. The lowest lies 14° from c.", "The heat capacity is 2.39 MJ/(m³ K). In displacements as large as classical thermal motion's, the cubic forces are 21% of the harmonic ones. The strongest bonds set that figure, which says little of a loosely held atom. Over all the modes, most of which carry little heat, the phonons' widths are on average 17.5% of their frequencies, and would be 11.2% without four-phonon scattering. Four-phonon collisions make 28% of the scattering of those that carry the heat.", "Half of the heat is carried by phonons below 75 cm⁻¹, and nine tenths below 579, in a spectrum that reaches 943 and whose widest gap runs from 744 to 905. Half is carried by free paths of over 0.61 nm, in modes that hold 2.5% of the heat capacity. Half is carried by phonons that are faster than 2.1 km/s, and half by those that live longer than 0.33 ps. These medians follow whichever modes still carry the heat, so more scattering can raise them. Those figures are of the mean over directions. In the worst one, half of the heat is carried by modes that hold 0.07% of the heat capacity, and the carriers' velocities have a median component that way of 1.2 km/s, and their lifetimes a median of 2.4 ps. In the best, those are 3.0%, 2.0 km/s and 0.21 ps.", "By frequency, in steps of 100 cm⁻¹ from zero, the shares of the heat are 55, 11, 4, 7, 7, 8 and 6%, with 3% above 700. By branch, counted from the lowest at each wavevector, the first 6 carry 13, 16, 14, 5, 3 and 1%, and the other 54 together 47%.", "These are the 8 modes with the largest shares of the heat on this mesh of 270 wavevectors, each with its number of equivalent wavevectors, its frequency, speed and lifetime, and their joint share: branch 3 at q = (0, 0, 1/5), ×2, 28 cm⁻¹, 3.9 km/s, 5.4 ps, 4.4%; branch 3 at q = (0, 1/9, 1/5), ×4, 37 cm⁻¹, 4.2 km/s, 2.6 ps, 4.4%; branch 1 at q = (0, 0, 1/5), ×2, 8 cm⁻¹, 1.3 km/s, 35 ps, 3.4%; branch 3 at q = (0, 1/9, 0), ×2, 34 cm⁻¹, 4.6 km/s, 2.7 ps, 3.0%; branch 2 at q = (0, 1/9, 2/5), ×4, 37 cm⁻¹, 3.5 km/s, 2.5 ps, 2.6%; branch 2 at q = (1/3, 0, 0), ×2, 25 cm⁻¹, 2.6 km/s, 3.4 ps, 1.9%; branch 2 at q = (0, 0, 1/5), ×2, 10 cm⁻¹, 1.4 km/s, 18 ps, 1.8%; branch 2 at q = (0, 1/9, 1/5), ×4, 27 cm⁻¹, 2.6 km/s, 2.4 ps, 1.6%. The modes nearest Γ also stand for the longer waves that the mesh misses, so their shares, and those of the lowest frequencies, depend on the mesh. The four-phonon rates are sampled at random, so the lifetime and share of a mode that is scattered mostly that way can be far off.", "It would be 26% higher without four-phonon scattering, the same with one isotope of each element, and 1% lower by relaxation times, which treat every collision as resisting the flow. Tunnelling between modes gives 65% of it, or 0.53 W/(m K), which is left out of the shares of the heat above. Our own correction for the longest sound waves, which phono3py's mesh samples poorly, gives 4% of the conductivity. In grains of 100 nm, whose walls scatter every phonon, it is 0.81 W/(m K), or 99% as much. That includes 0.54 W/(m K) of tunnelling, which was calculated again with the walls' scattering added to the modes' widths. Of the heat in those grains, tunnelling aside, half is carried below 86 cm⁻¹ and nine tenths below 583, and the lowest three branches carry 40%. With tunnelling, the conductivity within such a grain is 0.84 W/(m K) along a, 1.12 along b and 0.45 along c. Tunnelling isn't calculated again for the mean values without four-phonon scattering and with one isotope of each element, but is held at 0.53 W/(m K).", "By the fitted force constants, the lowest optical mode at Γ is 48 cm⁻¹, moving the atoms mostly along b, with 35% of its kinetic energy on Cl (31% on Cl2), 32% on O (26% on O1) and 25% on Tb (22% on Tb2); and the lowest mode of the waves that double the cell, at q = (0, 0, 1/2), is 14 cm⁻¹, moving the atoms mostly along a, with 69% of its kinetic energy on Tb (29% on Tb2 and 26% on Tb3), 13% on O and 13% on Se. Under 40 cm⁻¹ the fit can be off by tens of cm⁻¹, and can hide a weak instability. A mode can be low because its atoms are heavy, so these shares needn't show which atom is held most loosely.", "At 600 K its phonons are strongly damped. Heat then also shifts their frequencies, which is left out, and can change the value by a third or more. The 4f levels of Tb, which scatter phonons and hold heat in a real crystal, are left out.", "In its harmonic spectrum, by frozen waves, a mode at Γ or on the zone's boundary is too soft, beside the calculation's noise, to be sure of its frequency or that it's real."]}, "run_times": {"this_property": ["Drawing of randomly displaced supercells: 2 s on 4 vCPUs (AMD EPYC).", "Our DFT code, r²SCAN single point, 66 runs: from 9 s (80 atoms, 3 k-points) to 29 s (100 atoms, 6 k-points) on 16 vCPUs (AMD EPYC), summing to 16 min.", "Our DFT code, r²SCAN single point, 8 runs: from 21 s (100 atoms, 1 k-point) to 25 s (80 atoms, 2 k-points) on 4 vCPUs (AMD EPYC), summing to 2.9 min.", "Our DFT code, r²SCAN DFPT permittivity and Born charges with their ground state (20 atoms, 30 k-points): 1.8 min on 16 vCPUs (AMD EPYC).", "phono3py and FourPhonon, phonon Boltzmann transport with three-phonon scattering and randomly sampled four-phonon processes, after a fit of force constants to given forces (20 atoms, 270 three-phonon q-points): 4.1 min on 16 vCPUs (AMD EPYC).", "Together these used 6.0 vCPU-hours."]}}